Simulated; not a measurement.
{"material": "VPt₃ on 4H-SiC(0001)", "family": "contacts to silicon carbide", "design": {"semiconductor": "4H-SiC", "face": "(0001)", "contact": "VPt3"}, "name": "VPt₃ on 4H-SiC(0001)", "semiconductor": "4H-SiC", "semiconductor_face": "(0001)", "contact": "VPt3", "contact_structure": "relaxed from COD 2311011", "contact_space_group": "I4/mmm", "spin": "none, so any magnetic order is left out", "terminating_element": null, "segregated_element": null, "method": "Periodic cells of alternating semiconductor and contact, each with two interfaces and its own orientation of the contact, which takes the strain. The learned potential PET-MAD chose each cell's endings and arrangement. Our DFT code then relaxed all but the semiconductor's middle in r²SCAN (PAW, 480 eV). A barrier joins r²SCAN's Fermi level to the bulk's HSE06 band edges through the electrostatic potential in that middle, with spin–orbit coupling in the valence edge. It is the named face's, and the interface energy is the mean of that face's and the opposite one's. The interface energy is against the bulk semiconductor and the strained contact, whose strain energy is the learned potential's, at the chemical potentials given, which are in the middle of any range that is left free, and against the pure element for any added atoms. That with no reservoir has each cell at the potentials that favour it least, of those that the two crystals allow. A relaxation has settled once its forces are under 0.12 eV/Å and the next step promises under 0.03 eV, or once they are under 0.35 eV/Å and two steps have gained under 0.03 eV.", "check_against_measurements": {"summary": "This method failed its comparison with measurements on such contacts. Against 8 published barriers of cleanly laid or reacted contacts on bare 6H-SiC, it was 0.39 eV off (root mean square), and 0.18 eV too high on average. Seven more, on oxygen-covered 3C-SiC, were 0.71 eV too low. Over all 15, the difference between two contacts was 0.51 eV off, which is worse than the 0.41 eV of predicting none, and had the right sign in only 12 of 23 pairs that differ by 0.2 eV or more. Most compounds, and interface energies, are unchecked. The calculated gaps are 0.11 to 0.14 eV under the measured ones in Hara's thesis (Kyoto University). So these values are this method's, and aren't known to be a real contact's.", "properties": {}}, "notes": ["on this polar face the barrier is rough, as the potential's slope in the semiconductor's middle is followed in a straight line to the face", "every interface is clean and at 0 K; the search lets the outer 3 to 4 Å of each crystal mix, which for a reactive metal can take up most or all of the contact, as that may be only 11 Å thick", "the search is short and can miss the lowest arrangement, and the barriers have no image lowering or band bending", "the k-mesh is shifted to leave out the zone's centre, so states at a band's very edge aren't sampled; a negative barrier means that the Fermi level lies in the band, and its size is rough", "VASP supplied the band edges' small steps from the k-mesh to the true extrema, and the spin–orbit shift", "the search could add or remove outer atoms, so the element that meets the contact needn't be the one that usually ends this face"], "electron_barrier_eV": 1.91, "hole_barrier_eV": 1.22, "hse06_band_gap_eV": 3.14, "interface_energy_J_per_m2": 0.71, "interface_energy_with_no_reservoir_J_per_m2": 1.36, "values_are": "means over the cells", "cells_without_a_result": 0, "barrier_standard_error_eV": 0.19, "barrier_standard_error_is": "from the 0.27 eV by which such a contact's cells usually scatter", "chemical_potentials_against_the_elements_eV": {"Si": -0.36, "C": -0.36, "V": -0.98, "Pt": -0.33}, "cells": [{"contact_face": "(001)", "contact_strains_percent": [1.3, -2.5], "area_angstrom2": 73.7, "formula": "C72Pt54Si81V15", "electron_barrier_eV": 2.08, "hole_barrier_eV": 1.05, "interface_energy_J_per_m2": 0.79, "rough_electron_barrier_at_the_opposite_face_eV": 1.09, "k_mesh": [6, 2, 1], "largest_force_eV_per_angstrom": 0.068, "relaxation_settled": true, "thickest_mixed_layer_angstrom": 0.0, "contact_atoms": 69, "contact_atoms_over_3.6_angstrom_from_the_semiconductors": 48, "structure_from_the_learned_potential": {"lattice_angstrom": [[0.0, 5.327, 0.0], [-13.841, -2.664, 0.0], [2.728, -1.797, 36.022]], "species": ["V", "V", "V", "V", "V", "Pt", "Pt", "Pt", "Pt", "Pt", "Pt", "Pt", "Pt", "Pt", "Pt", "Pt", "Pt", "Pt", "Pt", "Si", "Si", "Si", "Si", "Si", "Si", "Si", "Si", "Si", "C", "C", "C", "C", "C", "C", "C", "C", "C", "Si", "Si", "Si", "Si", "Si", "Si", "Si", "Si", "Si", "C", "C", "C", "C", "C", "C", "C", "C", "C", "Si", "Si", "Si", "Si", "Si", "Si", "Si", "Si", "Si", "C", "C", "C", "C", "C", "C", "C", "C", "C", "Si", "Si", "Si", "Si", "Si", "Si", "Si", "Si", "Si", "C", "C", "C", "C", "C", "C", "C", "C", "C", "Si", "Si", "Si", "Si", "Si", "Si", "Si", "Si", "Si", "C", "C", "C", "C", "C", "C", "C", "C", "C", "Si", "Si", "Si", "Si", "Si", "Si", "Si", "Si", "Si", "C", "C", "C", "C", "C", "C", "C", "C", "C", "Si", "Si", "Si", "Si", "Si", "Si", "Si", "Si", "Si", "C", "C", "C", "C", "C", "C", "C", "C", "C", "Si", "Si", "Si", "Si", "Si", "Si", "Si", "Si", "Si", "C", "C", "C", "C", "C", "C", "C", "C", "C", "Si", "Si", "Si", "Si", "Si", "Si", "Si", "Si", "Si", "Pt", "Pt", "Pt", "Pt", "Pt", "Pt", "Pt", "Pt", "Pt", "Pt", "V", "V", "V", "V", "V", "Pt", "Pt", "Pt", "Pt", "Pt", "Pt", "Pt", "Pt", "Pt", "Pt", "Pt", "Pt", "Pt", "Pt", "Pt", "V", "V", "V", "V", "V", "Pt", "Pt", "Pt", "Pt", "Pt", "Pt", "Pt", "Pt", "Pt", "Pt", "Pt", "Pt", "Pt", "Pt", "Pt"], "cartesian_positions_angstrom": [[-3.679, -0.469, -13.604], [-0.936, 2.194, -13.606], [-6.456, 2.202, -13.578], [-12.006, 2.199, -13.577], [-9.23, -0.559, -13.512], [-12.05, -0.385, -13.445], [-6.414, -0.383, -13.444], [-9.23, 1.936, -13.375], [-0.873, 4.855, -13.306], [-3.742, 2.194, -13.307], [-11.009, 1.082, -11.305], [-7.448, 1.081, -11.3], [-13.804, 0.499, -11.297], [-4.654, 0.5, -11.297], [-2.723, 3.753, -11.295], [-1.894, 1.089, -11.296], [-6.446, 3.692, -11.132], [-12.007, -1.635, -11.131], [-9.226, 3.302, -11.13], [-1.202, 4.603, -9.764], [-3.414, 1.938, -9.762], [-0.039, 1.424, -9.752], [-4.575, 4.088, -9.751], [-12.574, 1.899, -9.744], [-5.883, 1.898, -9.745], [-9.228, 1.433, -9.705], [-7.975, -0.669, -9.689], [-10.481, -0.668, -9.69], [-1.53, 4.432, -7.897], [-3.084, 1.768, -7.895], [-0.009, 1.764, -7.892], [-4.605, 4.428, -7.892], [-6.15, 1.771, -7.882], [-12.304, 1.771, -7.882], [-9.227, 1.781, -7.848], [-7.692, -0.878, -7.846], [-10.762, -0.878, -7.846], [-1.548, 0.881, -7.255], [-3.064, 3.544, -7.255], [-12.304, -1.777, -7.247], [-6.15, 3.551, -7.247], [-13.842, 0.875, -7.25], [-4.612, 0.875, -7.25], [-9.227, -1.776, -7.223], [-10.769, 0.897, -7.222], [-7.685, 0.897, -7.222], [-1.542, 0.884, -5.362], [-12.305, -1.775, -5.357], [-13.841, 0.882, -5.359], [-9.227, -1.776, -5.342], [-10.77, 0.892, -5.342], [-6.148, 3.552, -5.357], [-7.684, 0.893, -5.342], [-3.071, 3.549, -5.362], [-4.612, 0.882, -5.359], [-13.845, -0.891, -4.723], [-10.767, -0.888, -4.717], [-12.308, 1.777, -4.719], [-7.686, -0.888, -4.717], [-9.227, 1.776, -4.713], [-4.609, 4.436, -4.723], [-6.145, 1.776, -4.718], [-1.537, 4.437, -4.723], [-3.075, 1.773, -4.724], [-13.841, -0.888, -2.836], [-10.765, -0.888, -2.836], [-12.303, 1.776, -2.836], [-7.69, -0.888, -2.836], [-9.227, 1.776, -2.836], [-4.614, 4.44, -2.836], [-6.152, 1.776, -2.836], [-1.538, 4.44, -2.836], [-3.076, 1.776, -2.836], [-12.303, 0.0, -2.205], [-9.227, 0.0, -2.205], [-10.765, 2.664, -2.205], [-6.152, 0.0, -2.205], [-7.69, 2.664, -2.205], [-3.076, 0.0, -2.205], [-4.614, 2.664, -2.205], [0.0, 0.0, -2.205], [-1.538, 2.664, -2.205], [-12.303, 0.0, -0.312], [-9.227, 0.0, -0.312], [-10.765, 2.664, -0.312], [-6.152, 0.0, -0.312], [-7.69, 2.664, -0.312], [-3.076, 0.0, -0.312], [-4.614, 2.664, -0.312], [0.0, 0.0, -0.312], [-1.538, 2.664, -0.312], [-13.841, -0.888, 0.312], [-10.765, -0.888, 0.312], [-12.303, 1.776, 0.312], [-7.69, -0.888, 0.312], [-9.227, 1.776, 0.312], [-4.614, 4.44, 0.312], [-6.152, 1.776, 0.312], [-1.538, 4.44, 0.312], [-3.076, 1.776, 0.312], [-13.841, -0.888, 2.199], [-10.765, -0.888, 2.199], [-12.303, 1.776, 2.199], [-7.69, -0.888, 2.199], [-9.227, 1.776, 2.199], [-4.614, 4.44, 2.199], [-6.152, 1.776, 2.199], [-1.538, 4.44, 2.199], [-3.076, 1.776, 2.199], [-1.538, 0.888, 2.83], [-12.303, -1.776, 2.83], [-13.841, 0.888, 2.83], [-9.227, -1.776, 2.83], [-10.765, 0.888, 2.83], [-6.152, 3.552, 2.83], [-7.69, 0.888, 2.83], [-3.076, 3.552, 2.83], [-4.614, 0.888, 2.83], [-1.537, 0.888, 4.722], [-12.302, -1.775, 4.724], [-13.839, 0.888, 4.724], [-9.227, -1.777, 4.724], [-10.764, 0.888, 4.727], [-6.152, 3.552, 4.723], [-7.69, 0.888, 4.726], [-3.075, 3.552, 4.723], [-4.614, 0.889, 4.724], [-13.84, -0.888, 5.35], [-10.764, -0.889, 5.354], [-12.302, 1.778, 5.352], [-7.691, -0.889, 5.353], [-9.227, 1.776, 5.355], [-4.614, 4.44, 5.349], [-6.153, 1.777, 5.351], [-1.537, 4.44, 5.349], [-3.075, 1.776, 5.348], [-4.617, 4.441, 7.235], [-3.073, 1.778, 7.235], [-13.837, -0.888, 7.236], [-1.54, 4.441, 7.235], [-6.152, 1.78, 7.238], [-12.303, 1.779, 7.24], [-10.763, -0.89, 7.242], [-7.692, -0.888, 7.241], [-9.227, 1.779, 7.245], [-1.533, 2.665, 7.864], [-3.08, 0.001, 7.865], [-12.3, 0.004, 7.868], [-6.155, 0.004, 7.867], [-4.611, 2.664, 7.869], [-9.228, 0.004, 7.875], [-13.843, 2.663, 7.872], [-7.688, 2.662, 7.882], [-10.766, 2.66, 7.884], [-12.295, 0.002, 9.758], [-6.163, 0.002, 9.757], [-1.522, 2.662, 9.758], [-3.096, -0.002, 9.76], [-9.23, 0.004, 9.769], [-4.594, 2.659, 9.767], [-0.019, 5.32, 9.774], [-7.679, 2.658, 9.79], [-10.773, 2.656, 9.794], [-13.825, -0.892, 10.403], [-7.693, -0.882, 10.406], [-10.766, -0.884, 10.407], [-4.633, 4.433, 10.407], [-3.052, 1.77, 10.415], [-1.562, 4.431, 10.424], [-6.128, 1.755, 10.453], [-12.321, 1.75, 10.465], [-9.224, 1.759, 10.479], [-10.628, 1.696, 12.665], [-7.935, 1.68, 12.67], [-13.353, 1.797, 12.699], [-2.276, 4.318, 12.702], [-5.199, 1.806, 12.705], [-2.423, 1.656, 12.708], [-5.066, -0.862, 12.733], [-13.467, -0.871, 12.738], [-7.87, -0.973, 12.753], [-10.663, -0.959, 12.756], [-9.271, 0.423, 14.643], [-0.971, 3.072, 14.665], [-12.042, -2.292, 14.667], [-3.735, 0.4, 14.675], [-6.498, 3.039, 14.676], [-3.732, 3.062, 14.649], [-0.976, 0.4, 14.646], [-6.505, 0.382, 14.657], [-12.035, 0.383, 14.657], [-9.273, 3.06, 14.659], [-5.118, 1.718, 16.632], [-2.356, 4.396, 16.639], [-10.658, 1.724, 16.634], [-7.887, -0.94, 16.643], [-13.423, -0.943, 16.628], [-5.12, -0.946, 16.644], [-2.349, 1.73, 16.638], [-10.65, -0.938, 16.643], [-7.886, 1.725, 16.632], [-13.428, 1.722, 16.626], [-9.273, 3.062, 18.59], [-6.503, 0.378, 18.6], [-0.958, 0.4, 18.589], [-12.046, 0.392, 18.587], [-3.73, 3.059, 18.595], [-6.505, 3.017, 18.614], [-3.744, 0.42, 18.612], [-12.054, -2.277, 18.598], [-9.263, 0.422, 18.611], [-0.956, 3.056, 18.6], [-7.877, 1.702, 20.671], [-5.113, -0.96, 20.551], [-13.423, 1.698, 20.612], [-10.677, -0.912, 20.561], [-2.335, 1.742, 20.607], [-7.895, -0.959, 20.552], [-5.13, 1.702, 20.671], [-13.423, -0.965, 20.612], [-10.671, 1.74, 20.605], [-2.328, 4.418, 20.565]]}, "structure_relaxed_in_r2scan": {"lattice_angstrom": [[0.0, 5.327, 0.0], [-13.841, -2.664, 0.0], [2.725, -1.783, 36.008]], "species": ["V", "V", "V", "V", "V", "Pt", "Pt", "Pt", "Pt", "Pt", "Pt", "Pt", "Pt", "Pt", "Pt", "Pt", "Pt", "Pt", "Pt", "Si", "Si", "Si", "Si", "Si", "Si", "Si", "Si", "Si", "C", "C", "C", "C", "C", "C", "C", "C", "C", "Si", "Si", "Si", "Si", "Si", "Si", "Si", "Si", "Si", "C", "C", "C", "C", "C", "C", "C", "C", "C", "Si", "Si", "Si", "Si", "Si", "Si", "Si", "Si", "Si", "C", "C", "C", "C", "C", "C", "C", "C", "C", "Si", "Si", "Si", "Si", "Si", "Si", "Si", "Si", "Si", "C", "C", "C", "C", "C", "C", "C", "C", "C", "Si", "Si", "Si", "Si", "Si", "Si", "Si", "Si", "Si", "C", "C", "C", "C", "C", "C", "C", "C", "C", "Si", "Si", "Si", "Si", "Si", "Si", "Si", "Si", "Si", "C", "C", "C", "C", "C", "C", "C", "C", "C", "Si", "Si", "Si", "Si", "Si", "Si", "Si", "Si", "Si", "C", "C", "C", "C", "C", "C", "C", "C", "C", "Si", "Si", "Si", "Si", "Si", "Si", "Si", "Si", "Si", "C", "C", "C", "C", "C", "C", "C", "C", "C", "Si", "Si", "Si", "Si", "Si", "Si", "Si", "Si", "Si", "Pt", "Pt", "Pt", "Pt", "Pt", "Pt", "Pt", "Pt", "Pt", "Pt", "V", "V", "V", "V", "V", "Pt", "Pt", "Pt", "Pt", "Pt", "Pt", "Pt", "Pt", "Pt", "Pt", "Pt", "Pt", "Pt", "Pt", "Pt", "V", "V", "V", "V", "V", "Pt", "Pt", "Pt", "Pt", "Pt", "Pt", "Pt", "Pt", "Pt", "Pt", "Pt", "Pt", "Pt", "Pt", "Pt"], "cartesian_positions_angstrom": [[-3.7, -0.498, -13.601], [-0.915, 2.163, -13.601], [-6.438, 2.179, -13.586], [-12.022, 2.181, -13.586], [-9.225, -0.549, -13.494], [-12.054, -0.426, -13.438], [-6.406, -0.424, -13.437], [-9.229, 1.966, -13.366], [-0.873, 4.841, -13.313], [-3.742, 2.178, -13.315], [-11.021, 1.099, -11.317], [-7.436, 1.1, -11.316], [-13.807, 0.513, -11.282], [-4.647, 0.514, -11.282], [-2.727, 3.758, -11.324], [-1.887, 1.094, -11.324], [-6.444, 3.713, -11.106], [-12.011, -1.616, -11.106], [-9.228, 3.298, -11.127], [-1.197, 4.605, -9.761], [-3.416, 1.942, -9.761], [-0.048, 1.423, -9.752], [-4.566, 4.087, -9.752], [-12.565, 1.912, -9.74], [-5.891, 1.912, -9.74], [-9.228, 1.421, -9.706], [-7.989, -0.668, -9.691], [-10.467, -0.668, -9.691], [-1.531, 4.431, -7.896], [-3.083, 1.768, -7.896], [-0.013, 1.764, -7.892], [-4.601, 4.428, -7.892], [-6.15, 1.772, -7.878], [-12.305, 1.772, -7.878], [-9.228, 1.785, -7.851], [-7.695, -0.873, -7.848], [-10.76, -0.873, -7.847], [-1.548, 0.879, -7.253], [-3.066, 3.543, -7.253], [-12.304, -1.774, -7.25], [-6.152, 3.554, -7.251], [-13.843, 0.877, -7.25], [-4.612, 0.878, -7.25], [-9.228, -1.77, -7.224], [-10.766, 0.898, -7.222], [-7.69, 0.898, -7.222], [-1.542, 0.885, -5.358], [-12.306, -1.775, -5.355], [-13.842, 0.882, -5.356], [-9.228, -1.773, -5.338], [-10.769, 0.895, -5.338], [-6.149, 3.553, -5.356], [-7.686, 0.894, -5.338], [-3.072, 3.548, -5.358], [-4.613, 0.882, -5.356], [-13.844, -0.891, -4.724], [-10.768, -0.885, -4.719], [-12.307, 1.777, -4.72], [-7.687, -0.886, -4.719], [-9.227, 1.78, -4.714], [-4.611, 4.437, -4.724], [-6.148, 1.778, -4.72], [-1.538, 4.437, -4.724], [-3.076, 1.772, -4.724], [-13.841, -0.888, -2.836], [-10.765, -0.888, -2.836], [-12.303, 1.776, -2.836], [-7.69, -0.888, -2.836], [-9.227, 1.776, -2.836], [-4.614, 4.44, -2.836], [-6.152, 1.776, -2.836], [-1.538, 4.44, -2.836], [-3.076, 1.776, -2.836], [-12.303, 0.0, -2.205], [-9.227, 0.0, -2.205], [-10.765, 2.664, -2.205], [-6.152, 0.0, -2.205], [-7.69, 2.664, -2.205], [-3.076, 0.0, -2.205], [-4.614, 2.664, -2.205], [0.0, 0.0, -2.205], [-1.538, 2.664, -2.205], [-12.303, 0.0, -0.312], [-9.227, 0.0, -0.312], [-10.765, 2.664, -0.312], [-6.152, 0.0, -0.312], [-7.69, 2.664, -0.312], [-3.076, 0.0, -0.312], [-4.614, 2.664, -0.312], [0.0, 0.0, -0.312], [-1.538, 2.664, -0.312], [-13.841, -0.888, 0.312], [-10.765, -0.888, 0.312], [-12.303, 1.776, 0.312], [-7.69, -0.888, 0.312], [-9.227, 1.776, 0.312], [-4.614, 4.44, 0.312], [-6.152, 1.776, 0.312], [-1.538, 4.44, 0.312], [-3.076, 1.776, 0.312], [-13.841, -0.888, 2.199], [-10.765, -0.888, 2.199], [-12.303, 1.776, 2.199], [-7.69, -0.888, 2.199], [-9.227, 1.776, 2.199], [-4.614, 4.44, 2.199], [-6.152, 1.776, 2.199], [-1.538, 4.44, 2.199], [-3.076, 1.776, 2.199], [-1.538, 0.888, 2.83], [-12.303, -1.776, 2.83], [-13.841, 0.888, 2.83], [-9.227, -1.776, 2.83], [-10.765, 0.888, 2.83], [-6.152, 3.552, 2.83], [-7.69, 0.888, 2.83], [-3.076, 3.552, 2.83], [-4.614, 0.888, 2.83], [-1.537, 0.89, 4.718], [-12.302, -1.775, 4.719], [-13.841, 0.89, 4.72], [-9.228, -1.775, 4.72], [-10.765, 0.89, 4.722], [-6.153, 3.553, 4.719], [-7.69, 0.89, 4.722], [-3.077, 3.554, 4.718], [-4.614, 0.89, 4.72], [-13.84, -0.887, 5.349], [-10.765, -0.887, 5.352], [-12.303, 1.778, 5.352], [-7.691, -0.887, 5.352], [-9.228, 1.779, 5.354], [-4.616, 4.441, 5.349], [-6.152, 1.778, 5.352], [-1.539, 4.443, 5.347], [-3.076, 1.779, 5.347], [-4.618, 4.442, 7.231], [-3.074, 1.78, 7.228], [-13.838, -0.886, 7.231], [-1.54, 4.444, 7.228], [-6.15, 1.781, 7.238], [-12.305, 1.78, 7.238], [-10.766, -0.887, 7.236], [-7.69, -0.887, 7.236], [-9.228, 1.782, 7.24], [-1.534, 2.668, 7.86], [-3.081, 0.004, 7.86], [-12.302, 0.006, 7.87], [-6.155, 0.006, 7.87], [-4.609, 2.667, 7.871], [-9.228, 0.005, 7.868], [-13.846, 2.666, 7.873], [-7.688, 2.665, 7.879], [-10.768, 2.664, 7.88], [-12.297, 0.006, 9.756], [-6.162, 0.009, 9.758], [-1.522, 2.67, 9.746], [-3.095, 0.006, 9.748], [-9.229, 0.007, 9.753], [-4.595, 2.67, 9.768], [-0.019, 5.331, 9.773], [-7.68, 2.666, 9.785], [-10.773, 2.665, 9.787], [-13.832, -0.883, 10.405], [-7.694, -0.877, 10.403], [-10.764, -0.877, 10.401], [-4.627, 4.443, 10.409], [-3.052, 1.775, 10.409], [-1.565, 4.437, 10.413], [-6.131, 1.763, 10.448], [-12.322, 1.757, 10.454], [-9.225, 1.761, 10.463], [-10.615, 1.674, 12.663], [-7.939, 1.661, 12.666], [-13.341, 1.781, 12.7], [-2.266, 4.296, 12.699], [-5.206, 1.79, 12.711], [-2.431, 1.634, 12.707], [-5.059, -0.878, 12.741], [-13.475, -0.887, 12.744], [-7.869, -0.993, 12.751], [-10.658, -0.981, 12.75], [-9.269, 0.406, 14.612], [-0.972, 3.053, 14.644], [-12.035, -2.294, 14.65], [-3.734, 0.382, 14.65], [-6.499, 3.038, 14.661], [-3.723, 3.048, 14.648], [-0.981, 0.382, 14.644], [-6.509, 0.381, 14.661], [-12.026, 0.378, 14.657], [-9.27, 3.051, 14.673], [-5.11, 1.711, 16.633], [-2.361, 4.388, 16.649], [-10.662, 1.718, 16.638], [-7.888, -0.942, 16.654], [-13.417, -0.952, 16.621], [-5.125, -0.955, 16.646], [-2.338, 1.723, 16.642], [-10.648, -0.944, 16.656], [-7.885, 1.722, 16.638], [-13.433, 1.712, 16.622], [-9.268, 3.058, 18.579], [-6.501, 0.378, 18.601], [-0.95, 0.394, 18.579], [-12.053, 0.387, 18.58], [-3.736, 3.05, 18.583], [-6.503, 3.017, 18.62], [-3.745, 0.408, 18.609], [-12.063, -2.284, 18.595], [-9.26, 0.417, 18.61], [-0.943, 3.05, 18.596], [-7.878, 1.703, 20.665], [-5.109, -0.96, 20.572], [-13.422, 1.695, 20.628], [-10.683, -0.91, 20.574], [-2.335, 1.746, 20.6], [-7.898, -0.958, 20.573], [-5.125, 1.702, 20.66], [-13.424, -0.968, 20.626], [-10.671, 1.744, 20.6], [-2.323, 4.418, 20.576]]}}, {"contact_face": "(112)", "contact_strains_percent": [-2.5, -3.4], "area_angstrom2": 49.2, "formula": "C54Pt34Si61V10", "electron_barrier_eV": 1.75, "hole_barrier_eV": 1.39, "interface_energy_J_per_m2": 0.64, "rough_electron_barrier_at_the_opposite_face_eV": 1.16, "k_mesh": [6, 4, 1], "largest_force_eV_per_angstrom": 0.11, "relaxation_settled": true, "thickest_mixed_layer_angstrom": 0.7, "contact_atoms": 44, "contact_atoms_over_3.6_angstrom_from_the_semiconductors": 28, "structure_from_the_learned_potential": {"lattice_angstrom": [[0.0, 5.327, 0.0], [-9.227, 0.0, 0.0], [-3.472, -1.963, 38.124]], "species": ["V", "V", "Pt", "Pt", "Pt", "Pt", "Pt", "Pt", "Pt", "Pt", "Pt", "Pt", "Pt", "Si", "Si", "Si", "Si", "Si", "Si", "C", "C", "C", "C", "C", "C", "Si", "Si", "Si", "Si", "Si", "Si", "C", "C", "C", "C", "C", "C", "Si", "Si", "Si", "Si", "Si", "Si", "C", "C", "C", "C", "C", "C", "Si", "Si", "Si", "Si", "Si", "Si", "C", "C", "C", "C", "C", "C", "Si", "Si", "Si", "Si", "Si", "Si", "C", "C", "C", "C", "C", "C", "Si", "Si", "Si", "Si", "Si", "Si", "C", "C", "C", "C", "C", "C", "Si", "Si", "Si", "Si", "Si", "Si", "C", "C", "C", "C", "C", "C", "Si", "Si", "Si", "Si", "Si", "Si", "C", "C", "C", "C", "C", "C", "Si", "Si", "Si", "Si", "Si", "Si", "C", "C", "C", "C", "C", "C", "Si", "Si", "Si", "Si", "Si", "Si", "Pt", "Pt", "Pt", "Pt", "Pt", "V", "V", "Si", "Pt", "Pt", "Pt", "Pt", "Pt", "Pt", "V", "V", "V", "V", "Pt", "Pt", "Pt", "Pt", "Pt", "Pt", "V", "V", "Pt", "Pt", "Pt", "Pt", "Pt", "Pt"], "cartesian_positions_angstrom": [[-0.548, 4.669, -16.165], [-5.148, 4.629, -16.159], [-7.387, 0.607, -16.154], [-0.545, 1.86, -16.01], [-5.156, 2.046, -16.021], [-2.913, 0.579, -15.974], [-2.778, 3.28, -15.975], [-7.52, 3.33, -15.903], [-0.346, 3.441, -13.78], [-5.811, 3.426, -13.743], [-4.619, 0.688, -13.64], [-1.515, 0.739, -13.614], [-7.684, 1.289, -13.606], [-6.346, 5.237, -12.285], [-9.034, 5.243, -12.283], [-3.061, 5.027, -12.263], [-1.887, 2.654, -12.243], [-4.268, 2.623, -12.249], [-7.705, 3.082, -12.221], [-6.162, 5.327, -10.403], [-9.22, 5.327, -10.399], [-3.078, 5.301, -10.396], [-4.605, 2.647, -10.39], [-1.548, 2.653, -10.386], [-7.695, 2.702, -10.375], [-6.156, 1.781, -9.791], [-9.228, 1.781, -9.788], [-4.621, 4.427, -9.772], [-1.533, 4.43, -9.767], [-3.076, 1.753, -9.75], [-7.691, 4.458, -9.722], [-6.154, 1.776, -7.894], [-9.228, 1.776, -7.891], [-4.619, 4.435, -7.884], [-1.535, 4.436, -7.881], [-3.076, 1.764, -7.87], [-7.69, 4.446, -7.854], [-3.076, 3.547, -7.246], [-4.619, 0.884, -7.243], [-1.534, 0.884, -7.241], [-7.69, 0.895, -7.238], [-6.151, 3.548, -7.238], [-9.228, 3.548, -7.237], [-9.228, 3.55, -5.348], [-1.536, 0.887, -5.351], [-6.15, 3.549, -5.35], [-7.689, 0.891, -5.349], [-3.076, 3.551, -5.354], [-4.616, 0.886, -5.352], [-7.689, 4.439, -4.723], [-9.228, 1.775, -4.72], [-4.614, 4.438, -4.722], [-6.151, 1.775, -4.72], [-1.538, 4.438, -4.722], [-3.076, 1.775, -4.724], [-7.69, 4.44, -2.836], [-9.227, 1.776, -2.836], [-4.614, 4.44, -2.836], [-6.152, 1.776, -2.836], [-1.538, 4.44, -2.836], [-3.076, 1.776, -2.836], [-6.152, 5.327, -2.205], [-7.69, 2.664, -2.205], [-3.076, 5.327, -2.205], [-4.614, 2.664, -2.205], [0.0, 0.0, -2.205], [-1.538, 2.664, -2.205], [-6.152, 5.327, -0.312], [-7.69, 2.664, -0.312], [-3.076, 5.327, -0.312], [-4.614, 2.664, -0.312], [0.0, 0.0, -0.312], [-1.538, 2.664, -0.312], [-7.69, 4.44, 0.312], [-9.227, 1.776, 0.312], [-4.614, 4.44, 0.312], [-6.152, 1.776, 0.312], [-1.538, 4.44, 0.312], [-3.076, 1.776, 0.312], [-7.69, 4.44, 2.199], [-9.227, 1.776, 2.199], [-4.614, 4.44, 2.199], [-6.152, 1.776, 2.199], [-1.538, 4.44, 2.199], [-3.076, 1.776, 2.199], [-9.227, 3.552, 2.83], [-1.538, 0.888, 2.83], [-6.152, 3.552, 2.83], [-7.69, 0.888, 2.83], [-3.076, 3.552, 2.83], [-4.614, 0.888, 2.83], [-9.231, 3.557, 4.719], [-1.543, 0.886, 4.732], [-6.146, 3.555, 4.718], [-7.689, 0.896, 4.719], [-3.077, 3.548, 4.731], [-4.607, 0.888, 4.732], [-7.687, 4.445, 5.328], [-9.234, 1.782, 5.342], [-4.611, 4.437, 5.358], [-6.144, 1.78, 5.343], [-1.543, 4.434, 5.358], [-3.074, 1.778, 5.375], [-7.686, 4.446, 7.198], [-0.006, 1.782, 7.224], [-6.141, 1.782, 7.226], [-1.542, 4.431, 7.253], [-4.614, 4.436, 7.252], [-3.074, 1.782, 7.288], [-7.686, 2.671, 7.82], [-9.218, 5.33, 7.83], [-6.159, 5.334, 7.847], [-3.079, 5.323, 7.894], [-4.624, 2.668, 7.916], [-1.523, 2.662, 7.921], [-7.685, 2.676, 9.675], [-9.203, 5.327, 9.694], [-6.181, 5.34, 9.73], [-3.083, 5.327, 9.79], [-4.634, 2.679, 9.857], [-1.503, 2.663, 9.882], [-7.698, 4.42, 10.377], [-9.124, 1.726, 10.416], [-1.496, 4.496, 10.41], [-6.232, 1.76, 10.444], [-4.658, 4.498, 10.427], [-3.08, 1.773, 10.473], [-7.852, 1.347, 12.551], [-1.116, 5.104, 12.65], [-7.755, 4.014, 12.691], [-5.157, 5.057, 12.716], [-3.152, 1.647, 12.789], [-5.562, 2.531, 12.933], [-0.771, 2.577, 13.044], [-3.128, 3.988, 13.182], [-6.288, 1.271, 14.999], [-8.581, 2.657, 15.107], [-1.663, 1.3, 15.148], [-6.302, 3.984, 15.136], [-1.682, 4.001, 15.204], [-3.998, 2.662, 15.231], [-8.592, 5.328, 15.167], [-3.998, 0.044, 15.359], [-7.068, 2.68, 17.478], [-2.459, 2.663, 17.48], [-2.46, 0.029, 17.485], [-7.083, 0.031, 17.395], [-0.144, 1.359, 17.457], [-4.794, 1.352, 17.537], [-0.142, 4.001, 17.484], [-4.79, 3.999, 17.509], [-5.525, 0.001, 19.919], [-0.901, 0.008, 19.833], [-0.922, 2.622, 19.769], [-5.546, 2.679, 19.841], [-7.841, 4.016, 19.763], [-3.217, 3.996, 19.733], [-7.821, 1.324, 19.754], [-3.23, 1.31, 19.816]]}, "structure_relaxed_in_r2scan": {"lattice_angstrom": [[0.0, 5.327, 0.0], [-9.227, 0.0, 0.0], [-3.431, -1.939, 38.094]], "species": ["V", "V", "Pt", "Pt", "Pt", "Pt", "Pt", "Pt", "Pt", "Pt", "Pt", "Pt", "Pt", "Si", "Si", "Si", "Si", "Si", "Si", "C", "C", "C", "C", "C", "C", "Si", "Si", "Si", "Si", "Si", "Si", "C", "C", "C", "C", "C", "C", "Si", "Si", "Si", "Si", "Si", "Si", "C", "C", "C", "C", "C", "C", "Si", "Si", "Si", "Si", "Si", "Si", "C", "C", "C", "C", "C", "C", "Si", "Si", "Si", "Si", "Si", "Si", "C", "C", "C", "C", "C", "C", "Si", "Si", "Si", "Si", "Si", "Si", "C", "C", "C", "C", "C", "C", "Si", "Si", "Si", "Si", "Si", "Si", "C", "C", "C", "C", "C", "C", "Si", "Si", "Si", "Si", "Si", "Si", "C", "C", "C", "C", "C", "C", "Si", "Si", "Si", "Si", "Si", "Si", "C", "C", "C", "C", "C", "C", "Si", "Si", "Si", "Si", "Si", "Si", "Pt", "Pt", "Pt", "Pt", "Pt", "V", "V", "Si", "Pt", "Pt", "Pt", "Pt", "Pt", "Pt", "V", "V", "V", "V", "Pt", "Pt", "Pt", "Pt", "Pt", "Pt", "V", "V", "Pt", "Pt", "Pt", "Pt", "Pt", "Pt"], "cartesian_positions_angstrom": [[-0.535, 4.65, -16.177], [-5.132, 4.611, -16.186], [-7.383, 0.586, -16.148], [-0.542, 1.841, -16.003], [-5.148, 2.057, -16.035], [-2.915, 0.598, -15.969], [-2.762, 3.286, -15.961], [-7.52, 3.309, -15.845], [-0.356, 3.448, -13.78], [-5.785, 3.456, -13.752], [-4.702, 0.707, -13.642], [-1.45, 0.712, -13.612], [-7.675, 1.292, -13.612], [-6.384, 5.218, -12.258], [-8.991, 5.224, -12.26], [-3.085, 5.141, -12.286], [-1.883, 2.62, -12.26], [-4.267, 2.62, -12.252], [-7.694, 3.084, -12.225], [-6.162, 5.327, -10.385], [-9.217, 5.325, -10.384], [-3.08, 5.308, -10.4], [-4.599, 2.652, -10.39], [-1.553, 2.654, -10.397], [-7.694, 2.7, -10.377], [-6.152, 1.783, -9.795], [-9.231, 1.782, -9.795], [-4.62, 4.431, -9.77], [-1.535, 4.433, -9.773], [-3.076, 1.757, -9.745], [-7.69, 4.453, -9.711], [-6.153, 1.778, -7.893], [-9.229, 1.778, -7.893], [-4.617, 4.437, -7.881], [-1.536, 4.437, -7.883], [-3.075, 1.766, -7.866], [-7.69, 4.445, -7.844], [-3.077, 3.55, -7.248], [-4.62, 0.885, -7.245], [-1.532, 0.884, -7.245], [-7.691, 0.897, -7.242], [-6.15, 3.548, -7.24], [-9.231, 3.548, -7.24], [-9.23, 3.55, -5.348], [-1.536, 0.886, -5.351], [-6.15, 3.55, -5.348], [-7.69, 0.892, -5.349], [-3.076, 3.551, -5.354], [-4.615, 0.887, -5.351], [-7.69, 4.44, -4.724], [-9.228, 1.776, -4.721], [-4.613, 4.439, -4.723], [-6.151, 1.776, -4.721], [-1.539, 4.439, -4.722], [-3.076, 1.776, -4.725], [-7.69, 4.44, -2.836], [-9.227, 1.776, -2.836], [-4.614, 4.44, -2.836], [-6.152, 1.776, -2.836], [-1.538, 4.44, -2.836], [-3.076, 1.776, -2.836], [-6.152, 5.327, -2.205], [-7.69, 2.664, -2.205], [-3.076, 5.327, -2.205], [-4.614, 2.664, -2.205], [0.0, 0.0, -2.205], [-1.538, 2.664, -2.205], [-6.152, 5.327, -0.312], [-7.69, 2.664, -0.312], [-3.076, 5.327, -0.312], [-4.614, 2.664, -0.312], [0.0, 0.0, -0.312], [-1.538, 2.664, -0.312], [-7.69, 4.44, 0.312], [-9.227, 1.776, 0.312], [-4.614, 4.44, 0.312], [-6.152, 1.776, 0.312], [-1.538, 4.44, 0.312], [-3.076, 1.776, 0.312], [-7.69, 4.44, 2.199], [-9.227, 1.776, 2.199], [-4.614, 4.44, 2.199], [-6.152, 1.776, 2.199], [-1.538, 4.44, 2.199], [-3.076, 1.776, 2.199], [-9.227, 3.552, 2.83], [-1.538, 0.888, 2.83], [-6.152, 3.552, 2.83], [-7.69, 0.888, 2.83], [-3.076, 3.552, 2.83], [-4.614, 0.888, 2.83], [-9.233, 3.553, 4.715], [-1.546, 0.883, 4.73], [-6.149, 3.551, 4.714], [-7.691, 0.894, 4.716], [-3.079, 3.545, 4.728], [-4.608, 0.884, 4.73], [-7.69, 4.442, 5.327], [-9.237, 1.779, 5.343], [-4.614, 4.432, 5.359], [-6.146, 1.777, 5.344], [-1.544, 4.431, 5.359], [-3.077, 1.777, 5.378], [-7.692, 4.439, 7.19], [-0.01, 1.777, 7.22], [-6.144, 1.774, 7.224], [-1.546, 4.426, 7.251], [-4.617, 4.43, 7.251], [-3.08, 1.777, 7.296], [-7.689, 2.665, 7.818], [-9.222, 5.323, 7.829], [-6.165, 5.325, 7.845], [-3.083, 5.316, 7.901], [-4.635, 2.664, 7.924], [-1.524, 2.658, 7.924], [-7.689, 2.663, 9.666], [-9.205, 5.308, 9.687], [-6.19, 5.315, 9.722], [-3.089, 5.314, 9.796], [-4.644, 2.668, 9.88], [-1.508, 2.656, 9.89], [-7.708, 4.398, 10.382], [-9.123, 1.707, 10.401], [-1.496, 4.49, 10.408], [-6.254, 1.726, 10.434], [-4.667, 4.491, 10.432], [-3.084, 1.758, 10.486], [-7.87, 1.365, 12.51], [-1.134, 5.136, 12.636], [-7.775, 4.021, 12.706], [-5.146, 5.082, 12.728], [-3.162, 1.656, 12.821], [-5.566, 2.562, 12.905], [-0.793, 2.606, 13.03], [-3.129, 3.99, 13.204], [-6.291, 1.284, 14.924], [-8.568, 2.678, 15.084], [-1.655, 1.319, 15.126], [-6.286, 3.985, 15.119], [-1.693, 4.02, 15.193], [-4.004, 2.668, 15.245], [-8.593, 5.332, 15.185], [-4.024, 0.064, 15.388], [-7.056, 2.689, 17.442], [-2.446, 2.675, 17.467], [-2.45, 0.04, 17.47], [-7.071, 0.051, 17.328], [-0.138, 1.371, 17.424], [-4.778, 1.356, 17.543], [-0.138, 4.021, 17.472], [-4.781, 4.019, 17.52], [-5.489, 0.008, 19.945], [-0.858, 0.013, 19.844], [-0.889, 2.603, 19.759], [-5.522, 2.681, 19.84], [-7.812, 4.017, 19.719], [-3.183, 3.99, 19.71], [-7.788, 1.327, 19.694], [-3.201, 1.31, 19.808]]}}], "notes_on_the_results": {"notes": ["the search could add or remove atoms at the chemical potentials given, as if from a reservoir, and the interface energy includes what that gained; had the two crystals been their only source, with pure elements left over, the same cells would give 1.36 J/m², or less if those elements reacted in turn"]}, "run_times": ["structure search with the learned potential PET-MAD, 3 runs (125 to 222 atoms): 674 to 886 s each on 16 vCPUs (AMD EPYC, Intel Xeon).", "r²SCAN relaxation in our DFT code, 2 runs (159 to 222 atoms): 380 to 654 s each on 16 vCPUs (AMD EPYC, Intel Xeon).", "r²SCAN single point in our DFT code (222 atoms): 1,887 s on 16 vCPUs (AMD EPYC).", "r²SCAN single point in our DFT code (159 atoms): 349 s on 16 vCPUs (Intel Xeon)."]}